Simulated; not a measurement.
{"formula": "La4Y3", "space_group": "Immm", "property": "magnetic ground state among collinear orders", "method": {"name": "r²SCAN", "program": "dft", "known_error": "On metals with no moment on V to Ni or in an f shell in our tests, it told rightly whether a magnet has a net moment or is an antiferromagnet in 4 of 7, gave moments to 7 of 18 that have no magnetic order, and made weak magnets' moments several times too large. Its competing phases and elements may have used any of our builds. Put on one zero, their energies agreed within 0.13 meV per atom in nine of ten, but about one magnetic run in fifty ended in another state."}, "notes": ["The moments are spins alone, and a site's is that within a sphere whose radius is about 0.4 of its atom's shortest bond.", "A label such as La2 counts that element's sites, in the structure's order.", "r²SCAN can give a metal moments that are too large, or that the real one lacks, and can choose the wrong order."], "caution": "Some of these results are doubtful; see the notes after them.", "values": {"magnetic_order": "antiferromagnetic", "kind_of_order_is_decided_in_this_method": true, "net_moment_μB_per_formula_unit": 0.0, "site_moments_μB": {"La2": [0.2, -0.2], "Y1": [0.6, -0.6]}, "list_of_orders": [{"order": "the ground state's order (spins opposed in 1/3 of the La2–La2 pairs at 3.72 Å)", "energy_meV_per_magnetic_atom": -146}, {"order": "spins opposed in all of the La2–La2 pairs at 3.72 Å", "energy_meV_per_magnetic_atom": -113}, {"order": "spins opposed in all of the Y1–Y2 pairs at 3.70 Å (no moment on La)", "energy_meV_per_magnetic_atom": -18.1}, {"order": "no moments", "energy_meV_per_magnetic_atom": 0}]}, "structure": {"cell": {"a": 3.726, "b": 5.295, "c": 25.927}, "sites": [["La", "4i", 0, 0, 0.2863], ["La", "4i", 0, 0, 0.4284], ["Y", "2a", 0, 0, 0], ["Y", "4i", 0, 0, 0.1428]], "relaxed_in": "r²SCAN", "starting_structure": "a calculated one from the Alexandria database"}, "ground_state": {"method": "r²SCAN", "program": "dft", "energy_above_hull_meV_per_atom": 32}, "notes_on_the_results": {"notes": ["By their coarse meshes of k-points, the list's energies can be several meV off.", "Spins are parallel out to 3.73 Å, and opposed in all of the Y1–Y1 pairs at 5.30 Å and in all at 6.48 Å. The spins form alternating (011) layers, 5.2 Å apart.", "This is the lowest state found from 27 collinear starts. The list's distances and energies, per magnetic atom, are from rougher runs with fewer k-points, on one structure close to the final one. With the two compared states relaxed and with the full k-points, this state lies 127 meV per magnetic atom below the state whose large Y spins are parallel. The atoms that count as magnetic here are 1/3 of the Y.", "Parallel spins gain 7.2 meV per magnetic atom over the state without moments, to which they first led, when they are relaxed from the opposed order's symmetrised structure and larger moments. The comparison of the orders is with that state.", "In its magnetic order, a distortion strains the crystal by up to 0.9% and shifts atoms by up to 0.03 Å, which is averaged out in the structure that is given."]}}